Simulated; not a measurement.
{"formula": "GdFeTeO6", "space_group": "P-31c", "property": "electric field gradients and quadrupole couplings", "method": {"name": "r²SCAN+U (U = 2.5 eV on Fe)", "program": "dft", "known_error": "In our tests on 74 crystals, none a known magnet or with a U, 83 quadrupole couplings lay typically 10% from the measured ones, but small ones can be far off, and in four salts with nearly degenerate d orbitals Fe's Mössbauer splittings were mostly 1.6 to 3 times too large."}, "notes": ["The gradients are for atoms at rest. Vzz is the tensor's principal value of largest size. A coupling is the size of eQVzz/h, for the isotope's tabulated quadrupole moment Q (Stone, IAEA, INDC(NDS)-0833, 2021).", "Spin–orbit coupling is left out, which can move the gradients at and beside Gd and Te. In our tests it moved some heavy elements' by next to nothing, and Bi's in Bi₂Se₃ by over half.", "The gradient at Gd is less sure than the known error says: in our tests on three metals, Gd's was 0.4 to 1.6 times the measured one.", "The gradients are those of the magnetic state, whose order, uneven filling of the orbitals or slight distortion can give a site a gradient or an asymmetry that the structure's symmetry forbids. Where it makes a site's atoms differ, the largest is given. An NQR line leaves out the hyperfine field of that order, which would split it.", "The remaining notes are on the crystal's structure and ground state.", "In our tests on oxides, the gap in r²SCAN with a U missed measured ones by 0.5 eV on average, and was about as often too wide as too narrow.", "r²SCAN+U can choose the wrong magnetic order, or give one to a crystal that really has none."], "caution": "The crystal's structure or ground state is in some doubt; see the notes after the results.", "structure": {"cell": {"a": 5.181, "c": 9.875}, "sites": [["Gd", "2b", 0, 0, 0], ["Fe", "2c", "1/3", "2/3", 0.25], ["Te", "2d", "2/3", "1/3", 0.25], ["O", "12i", 0.0145, 0.371, 0.6408]], "relaxed_in": "r²SCAN+U (U = 2.5 eV on Fe)", "starting_structure": "a guess, made by putting other elements into another crystal's structure, and relaxing or resizing it with learned potentials"}, "values": {"sites": {"Gd": {"Vzz_1e21_V_per_m2": -6.28, "asymmetry": 0.0, "isotope": "155Gd", "quadrupole_coupling_size_MHz": 193, "highest_NQR_line_MHz": 96.4}, "Fe": {"Vzz_1e21_V_per_m2": 2.53, "asymmetry": 0.01}, "Te": {"Vzz_1e21_V_per_m2": 1.72, "asymmetry": 0.02}, "O": {"Vzz_1e21_V_per_m2": 9.65, "asymmetry": 0.56, "Vzz_axis": "towards a neighbouring Te", "isotope": "17O", "quadrupole_coupling_size_MHz": 5.98, "highest_NQR_line_MHz": 1.7}}}, "ground_state": {"method": "r²SCAN+U", "program": "dft", "energy_above_hull_meV_per_atom": 0, "magnetic_order": "antiferromagnetic", "kind_of_order_is_decided_in_this_method": false}, "notes_on_the_results": {"notes": ["The remaining notes are on the crystal's structure and ground state.", "The magnetic order is undecided, since the lowest states are too close to rank with confidence."]}, "run_times": {"this_property": ["r²SCAN+U single point with electric field gradients, with its SCF unconverged (36 atoms, 128 k-points, spin-polarised): 14 min on 16 vCPUs (Intel Xeon).", "r²SCAN+U single point with electric field gradients (36 atoms, 128 k-points, spin-polarised): 4.0 min on 16 vCPUs (Intel Xeon).", "r²SCAN+U single point, with its SCF unconverged (36 atoms, 128 k-points, spin-polarised): 14 min on 16 vCPUs (Intel Xeon).", "r²SCAN+U single point (36 atoms, 128 k-points, spin-polarised): 34 min on 16 vCPUs (Intel Xeon).", "Together these used 18 vCPU-hours."]}}